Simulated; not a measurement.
{"formula": "Rb2SnSe2S", "space_group": "P-1", "property": "spin–orbit splittings at the band edges", "method": {"name": "r²SCAN with spin–orbit coupling", "program": "dft", "known_error": "In our tests on 11 semiconductors with no atom heavier than tellurium, r²SCAN's split-off energies were typically 5% under the measured ones (in Carrier and Wei, arXiv:cond-mat/0403409), while its gaps are usually too narrow, and its spin splittings have had only one test against measurement (Sakano et al., arXiv:1205.3005)."}, "notes": ["The bands, and so the gap, were made self-consistent with spin–orbit coupling, with no atom moved.", "The crystal has an inversion, which with time reversal keeps every level twofold, so no band's spins are split.", "Coordinates of k are in the reciprocal axes of the conventional cell.", "The remaining notes are on the crystal's structure and ground state.", "The gap in r²SCAN+rVV10 is typically 20 to 30% too narrow, by our tests."], "structure": {"cell": {"a": 7.065, "b": 7.827, "c": 8.713, "alpha": 75.09, "beta": 71.4, "gamma": 66.92}, "sites": [["Rb", "2i", 0.0868, 0.1949, 0.1399], ["Rb", "2i", 0.3504, 0.5482, 0.3147], ["Sn", "2i", 0.3638, 0.0584, 0.6894], ["Se", "2i", 0.1541, 0.3882, 0.7249], ["Se", "2i", 0.3814, 0.8086, 0.9295], ["S", "2i", 0.278, 0.9523, 0.4815]], "relaxed_in": "r²SCAN+rVV10", "starting_structure": "a calculated one from the Open Quantum Materials Database"}, "values": {"r²SCAN_gap_without_the_coupling_eV": 2.36, "r²SCAN_gap_with_the_coupling_eV": 2.34, "valence_top_at": "zone-boundary point k = (0, 0, 0.5)", "conduction_bottom_at": "Γ", "valence_spin_splitting_meV": 0, "valence_spin_splitting_coefficient_α_eV_Å": 0, "conduction_spin_splitting_meV": 0, "conduction_spin_splitting_coefficient_α_eV_Å": 0}, "ground_state": {"method": "r²SCAN+rVV10", "program": "dft", "energy_above_hull_meV_per_atom": 0, "magnetic_order": "none"}, "notes_on_the_results": {"notes": ["Without the coupling, neither edge is a threefold level that lies clear of the other bands, so no split-off energy is given."]}, "run_times": {"this_property": ["r²SCAN single point (12 atoms, 36 k-points): 19 s on 4 vCPUs (Intel Xeon).", "r²SCAN single point (12 atoms, 120 k-points): 8 s on 16 vCPUs (AMD EPYC).", "r²SCAN single point with band energies, 2 runs (12 atoms, 36 k-points): 10 s (bands at 93 k-points) and 10 s (bands at 36 k-points) on 16 vCPUs.", "r²SCAN+SOC single point with band energies (12 atoms, 36 k-points, with a search for the band edges over many further k-points): 19 s on 16 vCPUs (AMD EPYC).", "Together these used 14 vCPU-minutes."]}}